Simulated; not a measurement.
{"formula": "C12H24Ba2Cl2N4NiO18", "space_group": "P-1", "property": "relaxed structure and formation energy", "method": {"name": "r²SCAN+U+rVV10 (U = 2.4 eV on Ni)", "program": "dft", "known_error": "On molecular and organic crystals with hydrogen in our tests, none with a Hubbard U, it put 14 formation energies 0.1 eV per atom below their measured enthalpies, and made volumes 5% too small, on average. Its competing phases and elements may have used any of our builds. Put on one zero, their energies agreed within 0.13 meV per atom in nine of ten, but about one magnetic run in fifty ended in another state."}, "notes": ["The hull is built from a list of measured and predicted phases of these elements, in the same method. Most of those were relaxed by a learned potential and then loosely by DFT, which in a few left the potential's cell as it was.", "The energies of the metals with a U, and of O₂, F₂ and Cl₂, each have a shift that is fitted to measured formation enthalpies.", "The formation energy leaves out zero-point energy, which matters with so much hydrogen.", "An organic compound can lie far above the hull and still keep, since its bonds change only over high barriers.", "The groups are judged by their atoms' distances, and leave out bonds to metals.", "A label such as C1 counts that element's sites, in the structure's order.", "Our list of phases has no other structure of this formula, so none was compared.", "In our tests on oxides of divalent Mn or Ni, the gap in r²SCAN with a U was mostly too narrow, by up to 1.8 eV.", "r²SCAN+U+rVV10 can choose the wrong magnetic order, or give one to a crystal that really has none."], "caution": "Some of these results are doubtful; see the notes after them.", "structure": {"cell": {"a": 6.456, "b": 7.447, "c": 14.065, "alpha": 97.26, "beta": 96.48, "gamma": 93.82}, "sites": [["Ba", "2i", 0.2679, 0.1574, 0.5947], ["Ni", "1a", 0, 0, 0], ["C", "2i", -0.0029, 0.0194, 0.2022], ["C", "2i", 0.2097, 0.1026, 0.1893], ["C", "2i", 0.3354, 0.1725, 0.3714], ["C", "2i", 0.3565, 0.1817, 0.2661], ["C", "2i", 0.4275, 0.1902, 0.0819], ["C", "2i", 0.4329, 0.7229, 0.8413], ["O", "2i", 0.0461, 0.9833, 0.7145], ["O", "2i", 0.1104, 0.7415, 0.9961], ["O", "2i", 0.1215, 0.8035, 0.5129], ["O", "2i", 0.1241, 0.0377, 0.8754], ["O", "2i", 0.1484, 0.5203, 0.6331], ["O", "2i", 0.2857, 0.3119, 0.4209], ["O", "2i", 0.3538, 0.6404, 0.3827], ["O", "2i", 0.3817, 0.0296, 0.4033], ["O", "2i", 0.4356, 0.2225, 0.7885], ["N", "2i", 0.2492, 0.1065, 0.0983], ["N", "2i", 0.4682, 0.7284, 0.7503], ["H", "2i", 0.0359, 0.6526, 0.9439], ["H", "2i", 0.0959, 0.7075, 0.5525], ["H", "2i", 0.0441, 0.521, 0.6777], ["H", "2i", 0.0947, 0.6886, 0.0558], ["H", "2i", 0.212, 0.7523, 0.466], ["H", "2i", 0.2696, 0.5964, 0.6705], ["H", "2i", 0.2849, 0.6438, 0.3178], ["H", "2i", 0.2912, 0.6464, 0.8527], ["H", "2i", 0.3301, 0.5116, 0.3938], ["H", "2i", 0.3434, 0.1756, 0.8316], ["H", "2i", 0.4573, 0.1899, 0.0076], ["H", "2i", 0.4472, 0.7034, 0.1741], ["Cl", "2i", 0.0981, 0.5468, 0.175]], "relaxed_in": "r²SCAN+U+rVV10 (U = 2.4 eV on Ni)", "before_relaxation": {"source": "a measured one from the Crystallography Open Database", "space_group": "P-1", "cell": {"a": 6.682, "b": 7.613, "c": 14.034, "alpha": 96.68, "beta": 95.67, "gamma": 95.87}, "sites": [["Ba", "2i", 0.2792, 0.1548, 0.5952], ["Ni", "1a", 0, 0, 0], ["C", "2i", 0.0037, 0.0142, 0.204], ["C", "2i", 0.2126, 0.1011, 0.1888], ["C", "2i", 0.34, 0.1714, 0.37], ["C", "2i", 0.3551, 0.1774, 0.2634], ["C", "2i", 0.4223, 0.1881, 0.0793], ["C", "2i", 0.4392, 0.7307, 0.8472], ["O", "2i", 0.0318, 0.9983, 0.7133], ["O", "2i", 0.0967, 0.7478, 0.9951], ["O", "2i", 0.1076, 0.8133, 0.5086], ["O", "2i", 0.1155, 0.0372, 0.873], ["O", "2i", 0.1583, 0.5012, 0.6379], ["O", "2i", 0.2766, 0.3006, 0.4168], ["O", "2i", 0.3474, 0.6383, 0.3841], ["O", "2i", 0.4017, 0.0428, 0.4052], ["O", "2i", 0.4335, 0.2243, 0.7898], ["N", "2i", 0.2464, 0.1051, 0.0969], ["N", "2i", 0.4694, 0.7348, 0.754], ["H", "2i", 0.0563, 0.6676, 0.9479], ["H", "2i", 0.0777, 0.7551, 0.5538], ["H", "2i", 0.0791, 0.4878, 0.681], ["H", "2i", 0.0863, 0.7062, 0.0483], ["H", "2i", 0.1864, 0.7616, 0.4742], ["H", "2i", 0.2401, 0.5803, 0.6738], ["H", "2i", 0.2899, 0.6346, 0.3269], ["H", "2i", 0.32, 0.6705, 0.8617], ["H", "2i", 0.3456, 0.533, 0.3988], ["H", "2i", 0.3498, 0.1932, 0.8235], ["H", "2i", 0.4505, 0.1903, 0.0158], ["H", "2i", 0.4584, 0.7107, 0.1776], ["Cl", "2i", 0.1112, 0.5432, 0.1723]]}}, "values": {"formation_energy_eV_per_atom": -0.991, "energy_above_hull_meV_per_atom": 126, "band_gap_eV": 2.62, "gap_is_direct": true, "least_direct_gap_eV": 2.62, "density_g_per_cm3": 2.29, "volume_Å3_per_atom": 10.54, "magnetic_order": "ferromagnetic", "kind_of_order_is_decided_in_this_method": false, "net_moment_μB_per_formula_unit": 2.0, "covalent_groups_of_non_metals_per_formula_unit": {"C6H2N2O4": 2, "H2O": 10}, "dimensions_of_bonding": 2, "is_polar": false, "nearest_neighbours_Å": {"O–H": 0.97, "C–H": 1.08, "C–O": 1.24, "C–N": 1.33, "Ni–N": 2.04, "H–Cl": 2.09, "Ba–O": 2.72}, "neighbours": {"Ba": "9 O at 2.72 to 2.93 Å", "Ni": "2 N at 2.04 Å and 4 O (2 at 2.05 and 2 at 2.09 Å) [NiN₂O₄ octahedron, angles 81 to 99°]", "C1 and C3": "2 O at 1.24 to 1.28 Å (125 to 126° apart) and 1 C at 1.51 Å", "C2 and C4": "1 N at 1.33 to 1.34 Å and 2 C at 1.40 to 1.51 Å", "C5 and C6": "1 H at 1.08 Å, 1 N at 1.33 Å and 1 C at 1.39 Å (N–C–C 120 to 121°)", "O1 and O6": "1 C at 1.24 to 1.26 Å and 1 Ba at 2.72 to 2.84 Å", "O2": "2 H at 0.98 Å (105° apart) and 1 Ni at 2.09 Å", "O3": "2 H at 0.98 and 0.99 Å (105° apart) and 2 Ba at 2.80 and 2.84 Å (Ba–O–Ba 104°)", "O4": "1 C at 1.28 Å and 1 Ni at 2.05 Å (C–O–Ni 115°)", "O5, O7 and O9": "2 H at 0.97 to 1.00 Å (104 to 110° apart) and 1 Ba at 2.75 to 2.86 Å", "O8": "1 C at 1.25 Å and 2 Ba at 2.73 and 2.93 Å", "N1": "2 C at 1.33 and 1.34 Å (119° apart) and 1 Ni at 2.04 Å", "N2": "2 C at 1.33 Å (119° apart)", "H1, H4 and H7": "1 O at 0.97 to 0.98 Å, facing 1 Cl at 2.09 to 2.23 Å (O–H···Cl 159 to 174°)", "H2 and H10": "1 O at 0.98 Å, facing 1 O at 1.90 to 1.93 Å (O–H···O 160 to 161°)", "H3 and H12": "1 O at 0.97 Å, facing 1 Cl at 2.45 to 2.47 Å (O–H···Cl 147 to 155°)", "H5 and H9": "1 O at 0.99 to 1.00 Å, facing 1 O at 1.60 to 1.73 Å (O–H···O 174 to 175°)", "H6": "1 O at 0.99 Å, facing 1 N at 1.76 Å (O–H···N 173°)", "H8 and H11": "1 C at 1.08 Å", "Cl": "2 H at 2.09 and 2.15 Å (76° apart)"}, "shortest_distances_of_other_pairs_Å": {"Ba–C": 3.23}, "lowest_mixture_of_other_formulas": [{"formula": "NH4HCO3", "space_group": "Pccn", "share_of_atoms": 0.318, "formation_energy_eV_per_atom": -0.981, "structure_is_from": "the Materials Project"}, {"formula": "NH4Cl", "space_group": "P-43m", "share_of_atoms": 0.191, "formation_energy_eV_per_atom": -0.687, "structure_is_from": "the Materials Project"}, {"formula": "BaCO3", "space_group": "Pnma", "share_of_atoms": 0.159, "formation_energy_eV_per_atom": -2.526, "structure_is_from": "the Materials Project"}, {"formula": "H2O", "space_group": "R-3", "share_of_atoms": 0.143, "formation_energy_eV_per_atom": -1.085, "structure_is_from": "the Materials Project"}, {"formula": "C", "share_of_atoms": 0.111}, {"formula": "NiCO3", "space_group": "R-3c", "share_of_atoms": 0.079, "formation_energy_eV_per_atom": -1.495, "structure_is_from": "the Materials Project"}], "energy_above_that_mixture_meV_per_atom": 126}, "measured": ["Measured at an unlisted temperature: a = 6.682 Å, b = 7.613 Å, c = 14.034 Å, α = 96.68°, β = 95.67° and γ = 95.87° (Zhang et al., CrystEngComm, 2015; COD 7219873). The relaxed volume is 5.2% smaller. In the measured cell, the relaxed fractional coordinates put every atom but H within 0.19 Å of its measured place, and every H within 0.40 Å. A measured place of H is often rough, above all where it was found with X-rays, which hardly see H and put it too near the atom that it is bonded to."], "notes_on_the_results": {"notes": ["DFT reaches this structure both by itself and after a learned potential has taken the relaxation's first steps. No distortion of lower symmetry was looked for, except any that an order of spins or orbitals brings, so the crystal may be unstable against one.", "The lowest orders that were compared lie within 1 meV per magnetic atom of each other, so in this method the crystal would order only below about 10 K, if at all, unless other pairs of spins couple more strongly.", "Its volume ends 5% smaller than in the measured structure from which it began. The calculation leaves out thermal and zero-point expansion.", "Through its 9 O, Ba shares edges with 2 Ba. Through its 4 O and 2 N, Ni shares no corner. That count leaves out C and Cl.", "The strongest bonds, judged by their lengths, form layers and single Cl atoms, and the shortest contact between those is O–H at 1.60 Å. That joins two of one kind of part, and not parts of different kinds. Between atoms other than H it is O–O at 2.59 Å.", "The formation energy is relative to bcc Ba, Ni's fitted energy, graphite, O₂'s fitted energy, N₂ molecules, H₂ molecules and Cl₂'s fitted energy.", "The magnetic order is undecided, since the lowest states are too close to rank with confidence.", "Occupations of the d shells' natural orbitals, out of 1 for each spin, with U = 2.4 eV on Ni: Ni, majority 1.00 × 3, 0.99 × 2 and minority 1.00, 0.99, 0.98, 0.17, 0.13.", "The band gap is direct, at the zone-boundary point k = (0, 0.5, −0.5). Both edges of the gap belong to the majority spin. The valence bands are as high at the zone-boundary point k = (0, 0, 0.5), to within 0.01 eV. The conduction bands are as low at the zone-boundary point k = (0, 0.5, 0), to within 0.01 eV. Here k is in the reciprocal axes of the conventional cell."]}, "run_times": {"relaxation_and_ground_state": ["The learned potential PET-OMat, first guess at the structure, which DFT may not use (63 atoms): 18 s on 4 vCPUs (Intel Xeon).", "r²SCAN+U+rVV10 single point, 17 runs: from 10 s (63 atoms, 12 k-points, light settings) to 62 s (63 atoms, 18 k-points, spin-polarised) on 16 vCPUs, summing to 7.1 min.", "r²SCAN+U+rVV10 relaxation, 7 runs (spin-polarised): from 43 s (63 atoms, 12 k-points, 11 steps) to 4.9 min (126 atoms, 48 k-points, 2 steps) on 16 vCPUs, summing to 18 min.", "r²SCAN+U+rVV10 single point with band energies, 2 runs (63 atoms, 96 k-points, spin-polarised): 73 s (bands at 51 k-points) and 3.1 min (bands at 82 k-points) on 16 vCPUs.", "Together these used 7.9 vCPU-hours."]}}